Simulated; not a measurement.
{"material": "amorphous SiO₂/largely crystalline HfO₂ with an oxide layer of Li, at 10.9×10¹⁴ cations/cm²", "family": "thinner and thicker dipole layers between amorphous silica and largely crystalline hafnia", "design": {"dopant": "Li", "codopant": null, "share": 50, "cations": 12}, "added_cations_1e14_per_cm2": {"Li": 10.88}, "method": "Learned potentials made this structure. NEP89 quenched the two films, and PET-MAD relaxed them, and then, with every mass set to 25 u, melted the middle of the stack at 5000 K, held it at 3200 K for 4.5 ps, cooled it to 1400 K in 9 ps and then to 100 K, and relaxed it. r²SCAN at 500 eV (PAW, Γ point, dipole correction) then relaxed it for up to 12 steps, towards 0.12 eV/Å. Atoms tagged 0 stayed where the potentials put them, and those tagged 2 moved as one body. The undoped stacks' and crystalline oxides' values were calculated beforehand in the DFT code, with the same PAW files. A threshold shift is the vacuum step of a blank, which is the same stack with a layer of HfO₂, less this stack's. The blank's layer has as many cations as this one. What HSE06 adds to the blank is taken from a blank with eight. No cell was tested for whether bonds still join the silica to the hafnia.", "check_against_measurements": "At this dose the method failed its check. With La, Al and Y, mean shifts from the blank were 0.37 V off, where predicting no shift gives 0.29, though the three came out in the measured order. From the stack with no layer, which wasn't the check's zero, they were 0.20 V off. The measured values were interpolated or scaled from other doses, and the other elements and quantities are unchecked at this one. No measured shift was compared for Li.", "limits": "There is no silicon channel, gate metal or fixed charge, and the layer was put at the interface by hand. The potentials have no explicit long-range electrostatics. PET-MAD's energies favour large dipoles more than r²SCAN's do, so it probably exaggerates differences between layers. The slab's free faces can set its gap. The melt's height is fixed by an assumed volume for each oxide, which the added thickness mostly repeats.", "note": "This is one small glass. Its step scatters from glass to glass by 0.6 to 1.2 V, depending on the layer, so only the mean of many is a prediction. A state's shares are as the DFT code divides it among the atoms, and another division would give other shares.", "zero_of_the_shifts": "The blank only adds HfO₂ to HfO₂, which should shift nothing, yet its vacuum step lies 0.41 ± 0.05 V from that of the stack with no layer, for an unknown cause. So the zero of these shifts is unsure by about that much, and those from the blank were mostly more negative than the measured ones.", "threshold_shift_of_all_cells_V": {"mean": -1.073, "standard_error": 0.085, "cells": 125, "mean_from_the_stack_with_no_layer": -0.671}, "r2SCAN": {"vacuum_step_hafnia_less_silica_eV": -0.881, "slab_gap_eV": 4.351, "highest_filled_state_shares": {"O": 0.95, "Si": 0.0, "Hf": 0.04, "Li": 0.01}, "lowest_empty_state_shares": {"O": 0.45, "Si": 0.0, "Hf": 0.53, "Li": 0.02}, "threshold_shift_V": -0.992, "largest_force_left_eV_per_angstrom": 0.114, "dopants": {"Li": {"effective_coordination_number": 3.06, "oxygen_bond_angstrom": 1.92, "share_of_its_oxygens_on_Si": 0.45, "share_of_its_oxygens_on_Hf": 0.72}}, "Si_O_Si_bridges": 42, "oxygens_on_one_Si": 12, "O_O_bonds": 0}, "structure_from_the_learned_potentials": {"cell_angstrom": [10.5, 10.5, 28.0], "elements": "O O O O Si O O Si O Si O Si O O O O O Si Si O O Si Si Si O Si O O O Si O O O Si Si O O O Si O Si O O Si O Si O O Si O O O O O Si O O O O O O Si O Si Si O O O Si O O Si O O Hf O O O O O Hf O Hf Hf O O O Hf Hf O Hf Hf O O Hf Hf O O O O O O O O O Hf O O Hf Hf O O O O O O O Hf O O O Hf Hf Hf O Hf Hf O O O Hf O O O Hf O O O Hf O Hf O Hf O Li O Li O O Li Li Li O Li O Li O Li Li Li Li Li", "tags": "111010101100111010101010011111110101000001110000000000011001110011110001112212122212112122222111111122121221212212112121112111222212211221112122111111111111111111", "positions_angstrom": [[4.219, 4.689, 11.794], [7.541, 8.292, 9.684], [1.998, 1.005, 14.93], [5.884, 2.443, 5.639], [1.385, 0.064, 13.764], [0.564, 1.267, 5.554], [6.528, 1.954, 12.017], [8.22, 1.629, 8.439], [8.978, 6.202, 9.573], [4.807, 4.955, 10.315], [4.979, 0.571, 7.405], [3.121, 4.092, 7.822], [7.693, 10.077, 11.52], [1.119, 9.652, 9.949], [2.979, 3.579, 13.943], [8.508, 2.124, 5.4], [10.289, 10.429, 14.025], [9.2, 8.319, 6.016], [1.615, 8.37, 9.176], [8.0, 7.351, 5.41], [5.577, 0.568, 10.154], [5.835, 0.018, 8.658], [5.619, 9.387, 14.189], [1.862, 1.843, 8.916], [3.276, 1.653, 5.77], [4.538, 7.728, 9.173], [8.185, 2.204, 9.983], [3.581, 4.773, 9.243], [7.258, 7.408, 12.192], [2.855, 4.531, 12.708], [8.192, 3.838, 12.21], [9.576, 8.305, 11.181], [7.012, 6.582, 7.687], [7.934, 8.473, 11.258], [3.934, 6.487, 6.309], [3.164, 8.281, 9.815], [9.583, 1.3, 7.636], [5.411, 6.386, 5.615], [4.66, 1.943, 6.589], [0.157, 7.94, 5.367], [6.974, 6.236, 6.086], [0.954, 7.002, 9.79], [2.975, 1.87, 10.146], [7.274, 3.073, 11.091], [1.915, 0.639, 7.825], [9.534, 1.0, 6.032], [1.792, 3.168, 7.954], [2.84, 7.321, 5.45], [8.152, 7.243, 8.648], [7.395, 0.229, 8.251], [2.162, 9.77, 5.564], [4.149, 7.168, 7.751], [7.429, 4.682, 5.768], [3.195, 5.057, 6.534], [1.643, 8.293, 5.947], [5.377, 10.117, 12.696], [5.173, 6.569, 10.156], [9.048, 9.944, 5.765], [7.467, 2.858, 7.681], [7.176, 9.536, 14.64], [6.203, 4.072, 10.309], [6.278, 0.413, 11.624], [4.41, 3.12, 7.678], [1.981, 0.748, 6.179], [1.75, 2.121, 11.25], [0.621, 1.937, 10.04], [5.435, 8.977, 8.764], [1.578, 0.941, 12.334], [7.337, 3.072, 6.073], [9.196, 7.953, 7.619], [1.437, 8.235, 7.544], [10.105, 6.807, 10.63], [5.858, 7.832, 16.962], [0.537, 8.487, 18.902], [2.176, 0.542, 22.205], [0.424, 6.941, 22.629], [4.381, 2.574, 16.335], [2.18, 9.789, 20.621], [5.809, 4.713, 17.432], [5.677, 9.796, 20.617], [9.175, 0.544, 22.203], [5.677, 7.269, 20.818], [9.232, 7.916, 18.088], [5.676, 0.546, 22.202], [3.932, 5.92, 15.462], [8.972, 6.402, 16.944], [5.676, 2.019, 20.812], [5.787, 6.091, 15.991], [7.427, 8.383, 21.101], [7.427, 4.501, 22.574], [5.676, 5.796, 22.206], [0.428, 3.129, 21.103], [3.928, 4.5, 22.578], [0.528, 3.12, 18.956], [8.777, 0.062, 15.304], [3.506, 0.807, 16.266], [9.409, 9.173, 16.67], [3.456, 6.012, 18.468], [2.422, 6.066, 13.0], [2.254, 0.492, 17.756], [0.426, 4.499, 22.574], [9.177, 7.264, 20.808], [9.477, 1.12, 17.07], [7.43, 6.943, 22.628], [7.489, 8.507, 18.977], [7.427, 3.133, 21.1], [2.176, 7.262, 20.815], [6.968, 5.184, 14.632], [3.925, 8.381, 21.105], [9.205, 2.715, 18.064], [7.427, 9.751, 22.576], [0.425, 9.748, 22.572], [9.005, 3.842, 16.495], [2.176, 2.012, 20.813], [2.152, 9.161, 13.492], [3.922, 8.654, 18.999], [3.924, 6.942, 22.633], [8.284, 3.706, 14.465], [9.178, 2.015, 20.813], [0.936, 6.737, 15.088], [3.735, 3.137, 18.968], [2.154, 4.518, 18.416], [3.926, 3.132, 21.103], [2.801, 7.419, 14.601], [1.63, 4.027, 16.545], [2.291, 7.636, 18.155], [2.176, 5.792, 22.206], [5.676, 4.547, 20.619], [3.926, 1.692, 22.629], [3.928, 9.75, 22.578], [5.454, 2.797, 17.994], [7.425, 1.693, 22.626], [9.174, 9.792, 20.618], [4.695, 10.156, 15.253], [5.72, 9.224, 18.317], [9.177, 4.542, 20.617], [0.426, 1.69, 22.632], [0.89, 6.063, 18.008], [0.037, 5.368, 16.154], [2.634, 8.354, 16.409], [9.176, 5.795, 22.2], [7.362, 2.751, 18.848], [0.427, 8.378, 21.1], [2.179, 4.541, 20.622], [1.855, 1.776, 18.917], [10.09, 5.865, 11.883], [10.143, 10.19, 10.764], [7.985, 1.826, 14.786], [10.163, 4.371, 14.264], [0.54, 6.024, 13.404], [3.485, 4.098, 15.568], [2.445, 9.488, 11.405], [5.216, 0.61, 17.879], [10.192, 4.093, 12.105], [1.688, 3.657, 11.775], [1.484, 2.971, 14.849], [4.975, 7.881, 14.078], [5.258, 5.682, 19.064], [0.439, 10.321, 17.489], [3.168, 10.396, 19.166], [8.203, 5.817, 12.316], [5.583, 6.874, 12.619]]}, "structure_after_r2SCAN": {"cell_angstrom": [10.5, 10.5, 28.0], "elements": "O O O O Si O O Si O Si O Si O O O O O Si Si O O Si Si Si O Si O O O Si O O O Si Si O O O Si O Si O O Si O Si O O Si O O O O O Si O O O O O O Si O Si Si O O O Si O O Si O O Hf O O O O O Hf O Hf Hf O O O Hf Hf O Hf Hf O O Hf Hf O O O O O O O O O Hf O O Hf Hf O O O O O O O Hf O O O Hf Hf Hf O Hf Hf O O O Hf O O O Hf O O O Hf O Hf O Hf O Li O Li O O Li Li Li O Li O Li O Li Li Li Li Li", "tags": "111010101100111010101010011111110101000001110000000000011001110011110001112212122212112122222111111122121221212212112121112111222212211221112122111111111111111111", "positions_angstrom": [[4.198, 4.701, 11.778], [7.531, 8.301, 9.666], [1.888, 1.038, 14.855], [5.884, 2.443, 5.639], [1.297, 0.092, 13.69], [0.564, 1.267, 5.554], [6.486, 1.982, 11.992], [8.22, 1.629, 8.439], [8.972, 6.205, 9.564], [4.791, 4.962, 10.305], [4.979, 0.571, 7.405], [3.121, 4.092, 7.822], [7.654, 10.108, 11.491], [1.122, 9.673, 9.936], [2.889, 3.605, 13.867], [8.508, 2.124, 5.4], [10.2, 10.424, 13.921], [9.2, 8.319, 6.016], [1.603, 8.378, 9.174], [8.0, 7.351, 5.41], [5.553, 0.616, 10.123], [5.835, 0.018, 8.658], [5.527, 9.406, 14.106], [1.862, 1.843, 8.916], [3.276, 1.653, 5.77], [4.523, 7.731, 9.175], [8.171, 2.209, 9.979], [3.571, 4.786, 9.233], [7.234, 7.448, 12.173], [2.8, 4.572, 12.642], [8.161, 3.862, 12.167], [9.555, 8.335, 11.151], [7.012, 6.582, 7.687], [7.914, 8.505, 11.235], [3.934, 6.487, 6.309], [3.148, 8.274, 9.814], [9.583, 1.3, 7.636], [5.411, 6.386, 5.615], [4.66, 1.943, 6.589], [0.157, 7.94, 5.367], [6.974, 6.236, 6.086], [0.933, 7.018, 9.784], [2.957, 1.888, 10.153], [7.25, 3.087, 11.064], [1.915, 0.639, 7.825], [9.534, 1.0, 6.032], [1.792, 3.168, 7.954], [2.84, 7.321, 5.45], [8.152, 7.243, 8.648], [7.395, 0.229, 8.251], [2.162, 9.77, 5.564], [4.149, 7.168, 7.751], [7.429, 4.682, 5.768], [3.195, 5.057, 6.534], [1.643, 8.293, 5.947], [5.3, 10.132, 12.616], [5.159, 6.578, 10.163], [9.048, 9.944, 5.765], [7.467, 2.858, 7.681], [7.078, 9.566, 14.559], [6.18, 4.081, 10.278], [6.238, 0.443, 11.592], [4.41, 3.12, 7.678], [1.981, 0.748, 6.179], [1.708, 2.169, 11.222], [0.6, 1.96, 10.0], [5.417, 8.985, 8.788], [1.481, 0.993, 12.288], [7.337, 3.072, 6.073], [9.196, 7.953, 7.619], [1.437, 8.235, 7.544], [10.082, 6.83, 10.623], [5.73, 7.888, 16.837], [0.405, 8.569, 18.769], [2.042, 0.648, 22.062], [0.29, 7.047, 22.487], [4.303, 2.639, 16.202], [2.045, 9.895, 20.478], [5.692, 4.797, 17.316], [5.543, 9.902, 20.475], [9.041, 0.65, 22.06], [5.542, 7.375, 20.676], [9.108, 7.925, 17.983], [5.542, 0.652, 22.059], [3.841, 5.966, 15.367], [8.835, 6.455, 16.781], [5.542, 2.125, 20.669], [5.703, 6.152, 15.856], [7.293, 8.489, 20.958], [7.293, 4.607, 22.432], [5.542, 5.902, 22.063], [0.294, 3.235, 20.96], [3.793, 4.606, 22.435], [0.402, 3.193, 18.821], [8.686, 0.073, 15.203], [3.425, 0.872, 16.159], [9.278, 9.189, 16.576], [3.326, 6.092, 18.351], [2.367, 6.108, 12.905], [2.152, 0.563, 17.63], [0.292, 4.605, 22.432], [9.043, 7.37, 20.666], [9.332, 1.138, 16.972], [7.295, 7.049, 22.485], [7.365, 8.568, 18.839], [7.293, 3.239, 20.958], [2.042, 7.368, 20.672], [6.879, 5.195, 14.521], [3.791, 8.487, 20.962], [9.085, 2.731, 17.97], [7.293, 9.857, 22.433], [0.291, 9.854, 22.429], [8.914, 3.867, 16.405], [2.042, 2.118, 20.671], [2.09, 9.209, 13.39], [3.802, 8.744, 18.859], [3.79, 7.048, 22.49], [8.201, 3.724, 14.397], [9.043, 2.121, 20.671], [0.857, 6.776, 14.993], [3.597, 3.219, 18.825], [2.024, 4.6, 18.294], [3.792, 3.238, 20.96], [2.723, 7.461, 14.515], [1.533, 4.087, 16.43], [2.172, 7.715, 18.055], [2.042, 5.898, 22.064], [5.542, 4.653, 20.477], [3.792, 1.798, 22.486], [3.794, 9.856, 22.436], [5.329, 2.884, 17.876], [7.291, 1.799, 22.484], [9.04, 9.898, 20.475], [4.575, 10.171, 15.148], [5.604, 9.292, 18.172], [9.043, 4.647, 20.474], [0.292, 1.796, 22.49], [0.754, 6.14, 17.891], [-0.073, 5.416, 16.043], [2.514, 8.404, 16.301], [9.042, 5.901, 22.058], [7.236, 2.821, 18.721], [0.293, 8.484, 20.958], [2.045, 4.647, 20.479], [1.732, 1.854, 18.779], [10.039, 5.896, 11.874], [10.17, 10.209, 10.808], [7.912, 1.84, 14.695], [10.082, 4.395, 14.175], [0.508, 6.058, 13.346], [3.385, 4.155, 15.481], [2.465, 9.504, 11.381], [5.104, 0.682, 17.756], [10.135, 4.122, 12.104], [1.644, 3.719, 11.692], [1.373, 3.015, 14.77], [4.909, 7.893, 13.977], [5.14, 5.799, 18.918], [0.337, 10.337, 17.38], [3.079, 10.492, 19.035], [8.163, 5.854, 12.355], [5.533, 6.908, 12.499]]}, "run_times": ["melt and quench of 2 cells with the learned potential PET-MAD, 64 runs (162 atoms): 2,382 to 5,534 s each on 4 vCPUs (AMD EPYC, Intel Xeon).", "r²SCAN relaxation, 125 runs (162 atoms): 84 to 815 s each on 16 vCPUs (AMD EPYC, Intel Xeon).", "HSE06 single point, 4 runs (162 atoms): 413 to 590 s each on 16 vCPUs (AMD EPYC)."]}